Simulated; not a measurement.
{"material": "P4/mmm NbRu(111) on Pmmn CuTe(001)", "family": "joints between two conductors", "design": {"substrate": "CuTe", "film": "NbRu", "fit": 1}, "method": "One abrupt interface between two stoichiometric slabs in vacuum, at 0 K, with the film strained to the substrate. Indices are on the axes of each space group's standard setting. Each crystal was relaxed beforehand in r²SCAN+rVV10 in VASP. The learned potential PET-MAD ranked its faces and endings, and with D3 chose the arrangement, and but for magnetic metals and some other magnets set the film's thinning and inner displacements and each slab's far face, which DFT holds as they are. r²SCAN+rVV10 in our DFT code (PAW, 480 eV, dipole correction) relaxed up to 6 Å on each side of the interface, and the same atoms of each slab alone, for up to three pairs of endings. The values are those of the pair with the highest work of separation less the cost of its two cuts, which is the potential's less what the bare slabs gain in DFT.", "check_against_measurements": {"summary": "The works were compared with published values for 30 pairs. The 6 pairs of solid elements, whose values rest on estimated surface energies, were 0.27 J/m² off (root mean square), but the 24 of a metal on a carbide, nitride or boride, mostly measured as liquid drops and then raised by 28% (the median by which the solid metals' calculated surface energies exceed their liquids' measured surface tensions), were 1.3 J/m² too high on average, and their differences hardly beat predicting none (1.15 against 1.26 J/m²). The work functions of 41 faces, nearly all of elements, were 0.31 eV off, and 0.11 eV too low on average. Works between other compounds, and the distance, are unchecked. About a fifth of the library was added after this comparison: most of its magnets, ordered alloys and semimetals, every crystal of over 24 atoms, and those with Pr, Nd or a noble gas.", "properties": {"work of separation": {"bar": "missed, with an error in a change of 1.18 J/m², against a bar of 0.45 and 1.44 for predicting no change", "least_change_taken_as_resolved": "1.45 J/m²"}, "contact potential": {"bar": "missed, with an error in a change of 0.41 eV, against a bar of 0.30 and 0.82 for predicting no change", "least_change_taken_as_resolved": "0.45 eV"}}}, "warnings": ["Nothing tests how far the two crystals would react in time, or whether this interface could be grown. Other faces, endings or oxygen contents can give very different values."], "caution": "Some of these results are doubtful; see the notes after them.", "substrate": {"formula": "CuTe", "space_group": "Pmmn", "lattice_lengths_A": [3.195, 3.984, 7.101], "face": "(001)", "cells_in_the_ending": 1, "outer_planes_before_relaxing": "Te, Cu at 1.7 Å, Cu at 2.2 Å", "on_the_relaxed_bare_face": "each element's outermost atom lies at a depth of 0.0 Å for Te and 1.7 Å for Cu", "bare_work_function_eV": 4.69}, "film": {"formula": "NbRu", "space_group": "P4/mmm", "lattice_lengths_A": [3.039, 3.039, 3.399], "face": "(111)", "cells_in_the_ending": 1, "outer_planes_before_relaxing": "Ru, Nb at 0.9 Å, Ru at 1.8 Å, Nb at 2.7 Å", "on_the_relaxed_bare_face": "each element's outermost atom lies at a depth of 0.0 Å for Ru and 0.5 Å for Nb", "note": "The lattice lengths are the unstrained crystal's, and the bare levels the strained film's.", "bare_work_function_eV": 4.46}, "fit": "3 cells of NbRu(111) on 4 of CuTe(001), with [1-21] along [210], in 50.9 Å² and 74 atoms; the film is strained by −0.9% and −0.9% in the plane and +1.4% along its normal", "values": {"work_of_separation_J_per_m2": 2.4, "shortest_distance_across_A": 2.56, "contact_potential_eV": -0.23}, "standard_errors": {"work_of_separation_J_per_m2": 0.19, "contact_potential_eV": 0.52, "shortest_distance_across_A": 0.07}, "definitions": {"work_of_separation_J_per_m2": "The energy to part the interface into two relaxed slabs, with the film still strained.", "shortest_distance_across_A": "The shortest distance between an atom of the substrate and one of the film.", "contact_potential_eV": "The film's work function less the substrate's, on the bare faces that join.", "standard_errors": "Rough allowances for tied endings, a field in a slab, charge in r²SCAN's bands or a semimetal's gap on the k-mesh. They aren't statistical, and leave out the method's own error."}, "search": ["the learned potential PET-MAD, with D3's dispersion, relaxed 32 placings of 2 pairs of endings, and has a work of separation of 2.30 J/m² for this one", "CuTe ends, before relaxing and in one cell of its face, in Te, Cu at 1.7 Å, Cu at 2.2 Å", "NbRu ends, before relaxing and in one cell of its face, in Ru, Nb at 0.9 Å, Ru at 1.8 Å, Nb at 2.7 Å"], "other_endings": ["in the same DFT with NbRu ending in Nb, Ru at 0.9 Å, Nb at 1.8 Å, Ru at 2.7 Å, which ranks 0.42 J/m² behind: contact potential −1.27 eV and work of separation 2.01 J/m², with a bare work function of 3.42 eV for NbRu and Ru–Te nearest across (its joined cell's furthest atom, of Te, moved 2.19 Å; less sure, for a rearranged joined cell, the start of a reaction or of mixing and a slab that may have changed form)", "another pair of endings ties with the first, in this ranking or in the potential's alone, so its values could have come first"], "bonding": "shortest distance across 2.56 Å (Ru–Te, the film's atom first); contacts within 1.17 times their covalent radii and 0.7 Å of both atoms' shortest: Ru–Te 13.7 per nm² at 2.56–3.10 Å, Nb–Te 11.8 per nm² at 2.69–3.25 Å", "structure": {"cell_A": [[6.39, 3.984, 0.0], [-6.39, 3.984, 0.0], [0.0, 0.0, 38.4]], "symbols": "Te Cu Cu Te Te Cu Cu Te Te Cu Cu Te Te Cu Cu Te Te Cu Cu Te Te Cu Cu Te Te Cu Cu Te Te Cu Cu Te Nb Ru Nb Ru Nb Ru Nb Ru Nb Ru Nb Ru Nb Ru Nb Ru Nb Ru Nb Ru Nb Ru Nb Ru Nb Ru Nb Ru Nb Ru Nb Ru Nb Ru Nb Ru Nb Ru Nb Ru Nb Ru", "substrate_atoms": 32, "positions_from_the_learned_potential_A": [[-1.6, 3.97, 7.01], [-1.6, 5.96, 8.67], [-3.19, 3.98, 9.19], [-3.2, 5.97, 10.84], [-1.67, 3.92, 13.93], [-1.47, 6.0, 15.35], [-3.14, 4.19, 16.06], [-3.24, 4.45, 18.58], [-4.79, 3.97, 7.01], [1.6, 1.98, 8.67], [0.01, 7.96, 9.19], [-0.0, 1.98, 10.84], [-4.78, 3.87, 14.07], [1.47, 2.0, 15.47], [6.18, 4.08, 16.06], [0.01, 2.13, 17.7], [1.6, 3.97, 7.01], [1.6, 5.96, 8.67], [0.01, 3.98, 9.19], [-0.0, 5.97, 10.84], [1.49, 4.02, 13.87], [1.8, 5.9, 15.78], [-0.05, 4.05, 16.03], [-0.1, 6.11, 17.69], [4.79, 3.97, 7.01], [-1.6, 1.98, 8.67], [3.2, 3.98, 9.19], [3.19, 5.97, 10.84], [4.87, 4.08, 13.79], [-1.84, 2.0, 15.68], [3.24, 3.76, 15.68], [3.14, 4.64, 17.96], [-1.1, 5.51, 31.39], [-1.11, 2.82, 30.57], [1.02, 4.15, 29.91], [1.02, 1.49, 28.87], [-1.11, 2.87, 27.91], [1.02, 4.19, 27.07], [1.02, 1.61, 26.07], [-1.11, 3.03, 25.15], [1.01, 4.38, 24.31], [1.01, 1.74, 23.26], [-1.09, 3.05, 22.4], [1.02, 4.39, 21.6], [0.99, 1.69, 20.38], [-1.23, 3.16, 19.92], [3.16, 5.51, 31.39], [3.15, 2.82, 30.57], [5.28, 4.15, 29.91], [-1.11, 5.47, 28.87], [3.15, 2.87, 27.91], [5.28, 4.19, 27.07], [-1.11, 5.59, 26.07], [3.15, 3.03, 25.15], [5.28, 4.38, 24.31], [-1.12, 5.73, 23.27], [3.14, 3.07, 22.4], [5.27, 4.38, 21.6], [-1.09, 5.68, 20.36], [3.14, 2.89, 19.91], [1.03, 1.52, 31.39], [1.02, 6.8, 30.57], [-3.24, 4.15, 29.91], [3.15, 5.47, 28.87], [1.02, 6.85, 27.91], [-3.24, 4.19, 27.07], [3.15, 5.59, 26.07], [1.02, 7.02, 25.15], [-3.25, 4.38, 24.31], [3.14, 5.75, 23.28], [0.99, 7.03, 22.4], [-3.24, 4.41, 21.68], [3.15, 5.73, 20.45], [1.14, 7.15, 19.91]], "relaxed_positions_A": [[-1.6, 3.97, 7.01], [-1.6, 5.96, 8.67], [-3.19, 3.98, 9.19], [-3.2, 5.97, 10.84], [-1.78, 4.03, 14.07], [-1.7, 5.96, 15.7], [-3.21, 4.02, 16.3], [-3.16, 4.1, 18.83], [-4.79, 3.97, 7.01], [1.6, 1.98, 8.67], [0.01, 7.96, 9.19], [-0.0, 1.98, 10.84], [-4.81, 3.92, 14.24], [1.58, 1.99, 15.73], [5.31, 4.06, 16.87], [0.09, 2.03, 17.91], [1.6, 3.97, 7.01], [1.6, 5.96, 8.67], [0.01, 3.98, 9.19], [-0.0, 5.97, 10.84], [1.45, 3.96, 14.03], [1.67, 5.9, 15.81], [-0.15, 3.97, 16.17], [0.0, 6.0, 17.88], [4.79, 3.97, 7.01], [-1.6, 1.98, 8.67], [3.2, 3.98, 9.19], [3.19, 5.97, 10.84], [4.98, 4.0, 14.08], [-1.83, 2.04, 15.61], [3.13, 3.91, 15.85], [3.08, 4.18, 18.3], [-1.02, 4.98, 31.65], [-1.02, 2.29, 30.82], [1.11, 3.62, 30.17], [1.11, 0.96, 29.13], [-1.03, 2.34, 28.17], [1.1, 3.66, 27.33], [1.1, 1.08, 26.33], [-1.03, 2.5, 25.41], [1.12, 3.98, 24.53], [1.11, 1.4, 23.52], [-0.99, 2.71, 22.69], [1.11, 4.08, 21.82], [1.06, 1.35, 20.62], [-1.16, 2.87, 20.16], [3.24, 4.98, 31.65], [3.24, 2.29, 30.82], [5.37, 3.62, 30.17], [-1.02, 4.94, 29.13], [3.23, 2.34, 28.17], [5.36, 3.66, 27.33], [-1.03, 5.06, 26.33], [3.23, 2.5, 25.41], [5.35, 3.98, 24.53], [-1.04, 5.37, 23.53], [3.24, 2.73, 22.71], [5.35, 4.08, 21.81], [-0.99, 5.34, 20.59], [3.23, 2.49, 20.21], [1.11, 0.99, 31.65], [1.11, 6.27, 30.82], [-3.15, 3.62, 30.17], [3.24, 4.94, 29.13], [1.1, 6.32, 28.17], [-3.16, 3.66, 27.33], [3.23, 5.06, 26.33], [1.1, 6.48, 25.41], [-3.16, 3.96, 24.54], [3.23, 5.43, 23.5], [1.06, 6.69, 22.68], [-3.16, 4.07, 21.93], [3.24, 5.41, 20.69], [1.24, 6.85, 20.17]], "largest_force_eV_per_A": 0.072}, "notes_on_the_results": {"warnings": ["The joined cell has rearranged, moving an atom of Te in CuTe by 2.2 Å, and another search could end elsewhere.", "The crystals have begun to react or mix, and the values include that. These atoms have lost at least half of their shortest bonds to their own crystal, and are bonded to the other: 1 Te of CuTe (from Cu to Ru)."]}, "run_times": ["structure search with the learned potential PET-MAD and D3 (74 atoms): 137 s on 16 vCPUs (AMD EPYC).", "r²SCAN+rVV10 relaxation of a slab in our DFT code, 6 runs (32 to 74 atoms): 56 to 1,302 s each on 16 vCPUs (AMD EPYC, Intel Xeon).", "r²SCAN+rVV10 single point of a slab in our DFT code, 5 runs (32 to 74 atoms): 155 to 444 s each on 16 vCPUs (Intel Xeon)."]}